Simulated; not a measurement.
{"formula": "LiSn(CO3)(PO4)", "space_group": "P2_1/m", "property": "refractive index and optical absorption", "method": {"name": "r²SCAN by independent particles, moved to HSE06's gap, without excitons, local fields, phonons or spin–orbit coupling", "program": "dft", "known_error": "In our tests on 54 crystals with direct gaps over 1.2 eV, it missed the refractive index measured below the gap by 3% on average, while Abbe numbers were about a quarter too high, and absorption near the edge was often only half the measured."}, "notes": ["Local fields, which are strong in a molecule or a molecular ion, would lower the index most along its bonds, and can halve the birefringence, though they hardly changed a carbonate's.", "The remaining notes are on the crystal's structure and ground state.", "The gap in r²SCAN is typically 20 to 30% too narrow, by our tests."], "caution": "The crystal's structure or ground state is in some doubt; see the notes after the results.", "values": {"refractive_index_at_long_wavelengths": 1.6, "electronic_permittivity": 2.56, "refractive_index_at_589_nm": 1.61, "refractive_index_at_589_nm_by_polarisation": {"along b": 1.56, "at 21° from a": 1.6, "at 16° from c": 1.68}, "birefringence_at_long_wavelengths": 0.114, "birefringence_at_589_nm": 0.119, "abbe_number": 63, "onset_of_direct_absorption_at_1_per_μm_eV": 6.32, "onset_above_band_gap_eV": 0.92, "onset_of_direct_absorption_at_10_per_μm_eV": 7.23, "direct_absorption_at_589_nm_per_μm": 0, "efficiency_of_an_ideal_solar_cell_0.5_μm_thick_by_direct_absorption_percent": 0.0}, "structure": {"cell": {"a": 5.012, "b": 6.457, "c": 8.599, "beta": 95.2}, "sites": [["Li", "2e", 0.1554, 0.25, 0.1025], ["Sn", "2e", 0.7805, 0.25, 0.6769], ["C", "2e", 0.6169, 0.25, 0.9466], ["P", "2e", 0.2577, 0.25, 0.4162], ["O", "2e", 0.1078, 0.25, 0.5614], ["O", "2e", 0.4641, 0.25, 0.8149], ["O", "2e", 0.5585, 0.25, 0.4685], ["O", "2e", 0.5327, 0.25, 0.0763], ["O", "2e", 0.8785, 0.25, 0.9238], ["O", "4f", 0.1848, 0.0654, 0.3067]], "relaxed_in": "r²SCAN", "starting_structure": "a calculated one from the Materials Project"}, "ground_state": {"method": "r²SCAN", "program": "dft", "energy_above_hull_meV_per_atom": 48, "magnetic_order": "none"}, "notes_on_the_results": {"notes": ["Every transition is moved up by 1.22 eV, which makes the least direct gap 5.50 eV, as in HSE06. The band gap in HSE06 is 5.40 eV, and without phonons nothing is absorbed between the two.", "The transition across r²SCAN's least direct gap, at Γ, is forbidden or nearly so: its Kane energy 2|p|²/m is under 0.01 eV. The first transition at that point whose mean Kane energy is 1 eV or more lies 2.06 eV higher.", "Direct absorption that is under 1 per μm, but can still matter in a thick piece, begins at the least direct gap of 5.50 eV.", "Some polarisation reaches 1 per μm at 6.20 eV, and at 6.58 eV all of them do, a spread of 0.38 eV. The first polarisation lies along b and the last nearly perpendicular to the ab plane, 90° apart.", "Up to 12 eV, the mean ε₂, smoothed by 0.1 eV, has a peak of 3.3 at 9.5 eV.", "The onsets share the error of HSE06's gap. In our tests on crystals other than halides to which it gave 4 to 6 eV, HSE06 missed 14 measured band gaps by 0.4 eV on average, nearly always too narrow, and 28 edges of absorption by as much, either way.", "The remaining notes are on the crystal's structure and ground state.", "The crystal's relaxation moved far from the starting structure.", "Learned potentials relaxed some other structures of this formula and put them higher, and DFT didn't calculate them, so one may still be lower."]}, "run_times": {"this_property": ["HSE06 single point with band energies (22 atoms, 24 k-points, bands at 4 k-points): 24 s on 16 vCPUs (Intel Xeon).", "r²SCAN single point with independent-particle optics (22 atoms, 72 k-points, 36-point k-mesh for the optics, 130 bands, k·p interpolation between the k-points): 91 s on 4 vCPUs (Intel Xeon).", "r²SCAN single point with independent-particle optics (22 atoms, 72 k-points, 1 k-point for the optics, 37 empty bands): 42 s on 4 vCPUs (Intel Xeon).", "Together these used 15 vCPU-minutes."]}}